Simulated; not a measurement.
{"formula": "Mn2Pd9In", "space_group": "P4/mmm", "property": "magnetic moments under pressure", "method": {"name": "r²SCAN, from cells of slightly less and more volume with the shape and atoms relaxed, at 0 K", "program": "dft", "known_error": "In our tests of r²SCAN on three strongly magnetic metals, the net moment's fall with pressure was within 12% of the measured one in two of them, but three times too small in YFe₂, and in 29 crystals whose d ln m/d ln V was 1 or more, another meta-GGA found no magnetic order in half, and typically differed by a factor of two in the rest."}, "notes": ["The remaining notes are on the crystal's structure and ground state.", "r²SCAN can give a metal moments that are too large, or that the real one lacks, and can choose the wrong order."], "caution": "The crystal's structure or ground state is in some doubt; see the notes after the results.", "values": {"log_moment_slope_with_log_volume": 0.24, "hydrostatic_bulk_modulus_GPa": 162}, "structure": {"cell": {"a": 3.934, "c": 11.795}, "sites": [["Mn", "2g", 0, 0, 0.3357], ["Pd", "1c", 0.5, 0.5, 0], ["Pd", "2e", 0, 0.5, 0.5], ["Pd", "2h", 0.5, 0.5, 0.3371], ["Pd", "4i", 0, 0.5, 0.1733], ["In", "1a", 0, 0, 0]], "relaxed_in": "r²SCAN", "starting_structure": "a calculated one from the Alexandria database"}, "ground_state": {"method": "r²SCAN", "program": "dft", "energy_above_hull_meV_per_atom": 13, "magnetic_order": "ferromagnetic", "kind_of_order_is_decided_in_this_method": false}, "notes_on_the_results": {"notes": ["With 2% less and more volume (steps of 0.02 in ln V), and the shape and atoms relaxed, in the same magnetic order, the pressure changes by +3.41 and −3.06 GPa, which is a bulk modulus of 162 GPa. Each 1% of volume changes a by 0.33% and c by 0.34%.", "The integral of the spin density's size, which is 0.89 μB per atom, changes by −0.51% when squeezed and by +0.45% when stretched, so d ln m/d ln V is 0.24. The net moment changes by −0.050 and +0.045 μB per formula unit.", "The remaining notes are on the crystal's structure and ground state.", "The magnetic order is undecided, since the lowest states are too close to rank with confidence."]}, "run_times": {"this_property": ["r²SCAN relaxation in a fixed cell, 7 runs (12 atoms, 486 k-points, spin-polarised): from 11 s (1 step) to 51 s (3 steps) on 16 vCPUs, summing to 3.7 min."]}}